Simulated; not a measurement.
{"formula": "BaLaTe4", "space_group": "C2/m", "property": "plasma frequency and Fermi velocity", "method": {"name": "r²SCAN+rVV10", "program": "The DFT code and BoltzTraP2 26.3.1", "known_error": "In our tests on 28 metals, its plasma frequencies missed the measured ones by 13% in the median and were mostly too high, most of all in the magnets Fe and FeSn, at 1.7 and 2.6 times the measured."}, "notes": ["BoltzTraP2 interpolated the bands from 368 irreducible k-points. The sums over the Fermi surface are at 300 K, without spin–orbit coupling. The plasma frequency is Drude's, unscreened. All electrons are taken to have one mean free path λ, which isn't calculated. Correlations that make electrons heavier are left out."], "structure": {"cell": {"a": 16.134, "b": 6.27, "c": 10.82, "beta": 127.89}, "sites": [["Ba", "4i", 0.1022, 0, 0.3054], ["La", "4i", 0.3686, 0, 0.241], ["Te", "4i", 0.0973, 0, 0.6458], ["Te", "4i", 0.379, 0, 0.5522], ["Te", "8j", 0.1369, 0.2544, 0.0378]], "relaxed_in": "r²SCAN+rVV10", "starting_structure": "a calculated one, made by putting other elements into a structure from the Materials Project or the Crystallography Open Database and relaxing it with the learned potential PET-OMat"}, "values": {"plasma_frequency_eV": 3.01, "rms_fermi_velocity_1e5_m_per_s": 6.16, "resistivity_times_mean_free_path_1e-16_ohm_m2": 41.7, "lowest_plasma_frequency_eV": 0.49, "highest_plasma_frequency_eV": 4.9, "resistivity_times_mean_free_path_along_best_axis_1e-16_ohm_m2": 18.8, "resistivity_times_mean_free_path_along_worst_axis_1e-16_ohm_m2": 666}, "ground_state": {"method": "r²SCAN+rVV10", "program": "dft", "energy_above_hull_meV_per_atom": 36, "magnetic_order": "none"}, "notes_on_the_results": {"notes": ["The plasma frequency is 4.90 eV along b, 1.73 along a and 0.49 normal to the ab plane, with a root mean square of 3.01. On their own k-mesh, these sums have 0.33 states per eV and atom at the Fermi level.", "The resistivity times λ is 18.8 × 10⁻¹⁶ Ω m² along b, 57.4 along a and 666 normal to the ab plane, with a harmonic mean of 41.7."]}, "run_times": {"this_property": ["r²SCAN+rVV10 single point with band energies, 5 runs (12 atoms, 108 k-points): from 17 s (bands at 55 k-points) to 43 s (bands at 368 k-points) on 16 vCPUs (AMD EPYC), summing to 2.6 min.", "BoltzTraP2, band interpolation and Boltzmann transport, 3 runs (12 atoms, 6 bands): from 3 s (55 irreducible k-points) to 4 s (368 irreducible k-points) on 4 vCPUs (Intel Xeon), summing to 10 s.", "Together these used 43 vCPU-minutes."]}}